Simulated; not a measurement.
{"formula": "La3CoGa3Ge2", "space_group": "P-62m", "property": "optical response and colour of a metal", "method": {"name": "r²SCAN", "program": "dft", "known_error": "In our tests on 21 metals, its reflectance near 633 nm missed the measured one by 4 percentage points in the median, but by 19 to 28 in copper, TiN and AuAl₂, and in an earlier test by 38 in VN."}, "notes": ["The spectrum is that of independent particles, without local fields or spin–orbit coupling. The free electrons' damping isn't calculated, but taken as 0.1 eV. The transitions between bands are smeared by 0.1 eV, and their lifetimes, which would smooth peaks and dips, are left out.", "A reflectance is a flat surface's at normal incidence, and the colour is that of its mirror reflection in daylight. They and ε are means over polarisations. The film is free-standing and has that mean ε, and the sunlight is AM1.5G. The sphere is far smaller than the wavelength, and a value for a range is a mean over photon energy.", "These are the figures of the magnetic order that is given, and can change much with that order. The plasma energy and colour can be far off if the moments are false. r²SCAN misplaces the f levels of La, so the transitions from or to them are unreliable.", "The lowest plasmon is taken as the first energy at which ε₁ rises through zero with an ε₂ under 2, or under 5 if that zero is sharp. The strongest peak of energy loss can lie far higher. Over 8 eV ε₁ often grazes zero, so the plasmon can be many eV wide, and another zero could have counted. Its energy hasn't been tested against measurement.", "The remaining notes are on the crystal's structure and ground state.", "r²SCAN puts the magnetic metals Cr, Fe and Co too low in energy beside many of their compounds, so one that has been made can seem unstable, most of all where that element is among its competing phases.", "r²SCAN can give a metal moments that are too large, or that the real one lacks, and can choose the wrong order."], "values": {"unscreened_plasma_energy_of_free_electrons_eV": 2.52, "least_unscreened_plasma_energy_over_polarisations_eV": 2.27, "polarisation_of_plasmon_and_onset": "along c", "lowest_plasmon_eV": 13.88, "interband_onset_eV": null, "reflectance_percent": {"450 nm": 57, "550 nm": 55, "633 nm": 56, "650 nm": 56}, "permittivity_at_633_nm": {"ε1": 7.0, "ε2": 31}, "interband_ε2": {"0.5 eV": 14, "0.75 eV": 21, "1 eV": 19, "1.25 eV": 22, "1.5 eV": 28, "2 eV": 30, "3 eV": 18, "5 eV": 6.8}, "colour_CIELAB": {"L*": 79, "a*": 1, "b*": -1, "C*": 1}, "sunlight_absorbed_by_an_opaque_piece_percent": 46, "daylight_through_a_10_nm_film_percent": 16, "width_of_hyperbolic_range_eV": 0.0, "absorption_of_a_small_sphere_in_water_um2_per_um3": {"400 to 700 nm": 10, "700 to 1350 nm": 3.3}, "mean_interband_ε2_from_800_to_2500_nm": 21}, "structure": {"cell": {"a": 7.287, "c": 4.333}, "sites": [["La", "3f", 0.3948, 0, 0], ["Co", "1a", 0, 0, 0], ["Ga", "3g", 0.7834, 0, 0.5], ["Ge", "2d", "1/3", "2/3", 0.5]], "relaxed_in": "r²SCAN", "starting_structure": "a calculated one from the Alexandria database"}, "ground_state": {"method": "r²SCAN", "program": "dft", "energy_above_hull_meV_per_atom": 105, "magnetic_order": "ferromagnetic"}, "notes_on_the_results": {"notes": ["The free electrons' plasma energy is 2.52 eV (2.3 across c and 3.0 along c). The plasmon is given for light polarised along c, where the crystal conducts best. That polarisation's ε₁ first rises through zero at 0.52 eV, but with an ε₂ of 13 that is too damped to count as a plasmon. The lowest zero that is sharp, or has little loss, is the plasmon at 13.88 eV.", "Up to 8 eV, the mean ε₂ of the transitions between bands has a local peak of 31 at 1.8 eV. For light polarised along c, the ε₂ of the transitions between bands is already over 1 at 0.3 eV, the lowest energy that is looked at, so no onset is given. A clear window, in which it stays under 1 just above the plasmon, is looked for only where the plasmon lies under 5 eV.", "At 633 nm, by axis, ε is 4.3 + 39i across c and 12 + 16i along c. Depending on the polarisation, it reflects 62% across c and 45% along c, a contrast of 17 points.", "The absorption of a small sphere of it in water has no strong, clear peak between 0.5 and 5 eV, but rises to 73 μm² per μm³ by 5 eV. The sphere's plasmon needs ε₁ near −3.5 and a small ε₂.", "From 2.58 eV to 3.11 eV, ε₁ is negative for one polarisation and positive for another, and that is the widest of several such stretches. But to count as hyperbolic it has to be larger in size than ε₂ in both, and no such range is 0.05 eV wide. Within that stretch it comes nearest at 2.72 eV, where ε is −2.2 + 25i across c and 1.8 + 20i along c."]}, "run_times": {"this_property": ["r²SCAN single point with independent-particle optics (9 atoms, 588 k-points, 158 bands, k·p interpolation between the k-points, spin-polarised): 4.6 min on 4 vCPUs (Intel Xeon)."]}}